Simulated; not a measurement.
{"formula": "C5H5Br3GaN", "space_group": "P2_1/c", "property": "effective masses", "method": {"name": "r²SCAN+rVV10 without spin–orbit coupling or phonons, as the bare bands' conductivity masses, averaged over each edge's carriers at 300 K", "program": "The DFT code and BoltzTraP2 26.3.1"}, "notes": ["A carrier's mass is the harmonic mean over directions.", "The distance to the next band is the least at one k-point, among the states within 0.1 eV of the edge.", "A density-of-states mass gives the effective density of states at 300 K, and can lie under the conductivity mass where a band isn't parabolic.", "Coordinates of k are in the reciprocal axes of the conventional cell.", "The remaining notes are on the crystal's structure and ground state.", "In a crystal of molecules, the gap in r²SCAN+rVV10 was typically 35 to 45% narrower than by G₀W₀ in our tests."], "values": {"electron_mass_mₑ": 15, "electron_masses_by_direction_mₑ": {"at 6° from a": 8.5, "along b": 23, "at 6° from the normal to the ab plane": 29}, "electron_density_of_states_mass_mₑ": 7.5, "effective_density_of_conduction_states_at_300_K_per_cm3": 5.1e+20, "conduction_bottom_at": "zone-boundary point k = (0.5, 0, 0)", "distance_to_the_next_conduction_band_eV": 0.0, "hole_mass_mₑ": 9.4, "hole_masses_by_direction_mₑ": {"at 12° from a": 4.4, "at 12° from the normal to the ab plane": 14, "along b": 48}, "hole_density_of_states_mass_mₑ": 13, "effective_density_of_valence_states_at_300_K_per_cm3": 1.1e+21, "valence_top_at": "zone-boundary point k = (0.5, 0, 0)", "distance_to_the_next_valence_band_eV": 0.0}, "structure": {"cell": {"a": 6.628, "b": 16.055, "c": 10.112, "beta": 116.76}, "sites": [["N", "4e", 0.2312, 0.1955, 0.2218], ["H", "4e", 0.1041, 0.7127, 0.4283], ["H", "4e", 0.1052, 0.5381, 0.7134], ["H", "4e", 0.2002, 0.5625, 0.4365], ["H", "4e", 0.4373, 0.6689, 0.13], ["H", "4e", 0.4958, 0.0165, 0.3699], ["Ga", "4e", 0.3097, 0.1857, 0.7193], ["C", "4e", 0.0214, 0.167, 0.1371], ["C", "4e", 0.0292, 0.5833, 0.3676], ["C", "4e", 0.1411, 0.0278, 0.2162], ["C", "4e", 0.3577, 0.0578, 0.3034], ["C", "4e", 0.3969, 0.1422, 0.3045], ["Br", "4e", 0.0305, 0.1243, 0.5112], ["Br", "4e", 0.3418, 0.1248, 0.9355], ["Br", "4e", 0.3415, 0.6876, 0.7827]], "relaxed_in": "r²SCAN+rVV10", "starting_structure": "a measured one from the Crystallography Open Database"}, "ground_state": {"method": "r²SCAN+rVV10", "program": "dft", "energy_above_hull_meV_per_atom": 138, "magnetic_order": "none"}, "notes_on_the_results": {"on_the_method": {"known_error": "We have no test on crystals of molecules or on bands as narrow as its electrons' and holes', whose masses depend strongly on the functional, and whose real carriers often hop as small polarons."}}, "run_times": {"this_property": ["r²SCAN+rVV10 single point with band energies, 6 runs (60 atoms, 12 k-points): from 6 s (bands at 1 k-point) to 96 s (bands at 320 k-points) on 16 vCPUs, summing to 5.5 min.", "BoltzTraP2, band interpolation and Boltzmann transport (60 atoms, 21 bands, 277 irreducible k-points): 6 s on 4 vCPUs (AMD EPYC).", "Together these used 88 vCPU-minutes."]}}